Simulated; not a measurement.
{"formula": "C14H30O22S2Zn", "space_group": "P-1", "property": "relaxed structure and formation energy", "method": {"name": "r²SCAN+rVV10", "program": "dft", "known_error": "On molecular and organic crystals with hydrogen in our tests, none with a Hubbard U, it put 14 formation energies 0.1 eV per atom below their measured enthalpies, and made volumes 5% too small, on average. Its competing phases and elements may have used any of our builds. Put on one zero, their energies agreed within 0.13 meV per atom in nine of ten, but about one magnetic run in fifty ended in another state."}, "notes": ["The hull is built from a list of measured and predicted phases of these elements, in the same method. Most of those were relaxed by a learned potential and then loosely by DFT, which in a few left the potential's cell as it was.", "The formation energy leaves out zero-point energy, which matters with so much hydrogen.", "The cohesive energy is relative to free atoms, and not to free molecules.", "An organic compound can lie far above the hull and still keep, since its bonds change only over high barriers.", "The groups are judged by their atoms' distances, and leave out bonds to metals.", "A label such as H1 counts that element's sites, in the structure's order.", "Our list of phases has no other structure of this formula, so none was compared.", "In a crystal of molecules, the gap in r²SCAN+rVV10 was typically 35 to 45% narrower than by G₀W₀ in our tests."], "structure": {"cell": {"a": 6.469, "b": 6.934, "c": 14.426, "alpha": 93.08, "beta": 97.36, "gamma": 102.87}, "sites": [["Zn", "1a", 0, 0, 0], ["H", "2i", 0.0948, 0.0955, 0.1921], ["H", "2i", 0.1003, 0.5225, 0.1317], ["H", "2i", 0.184, 0.7425, 0.2915], ["H", "2i", 0.2155, 0.2969, 0.9237], ["H", "2i", 0.2068, 0.8805, 0.6543], ["H", "2i", 0.2582, 0.3459, 0.0312], ["H", "2i", 0.2196, 0.7181, 0.0193], ["H", "2i", 0.2785, 0.0245, 0.1476], ["H", "2i", 0.3013, 0.8535, 0.9386], ["H", "2i", 0.3571, 0.3927, 0.5594], ["H", "2i", 0.3484, 0.6043, 0.1563], ["H", "2i", 0.42, 0.8719, 0.4404], ["H", "2i", 0.4084, 0.8274, 0.8042], ["H", "2i", 0.4193, 0.3359, 0.3391], ["H", "2i", 0.4103, 0.0544, 0.8192], ["C", "2i", 0.0565, 0.2612, 0.4756], ["C", "2i", 0.1014, 0.3337, 0.6431], ["C", "2i", 0.118, 0.7404, 0.3569], ["C", "2i", 0.1474, 0.2614, 0.3875], ["C", "2i", 0.1649, 0.8161, 0.5245], ["C", "2i", 0.1876, 0.3351, 0.5601], ["C", "2i", 0.2504, 0.8132, 0.4402], ["O", "2i", 0.0372, 0.2003, 0.3105], ["O", "2i", 0.1215, 0.007, 0.1428], ["O", "2i", 0.1451, 0.4269, 0.8225], ["O", "2i", 0.1776, 0.7992, 0.9698], ["O", "2i", 0.2533, 0.2401, 0.9822], ["O", "2i", 0.2336, 0.5456, 0.1052], ["O", "2i", 0.2953, 0.8953, 0.6029], ["O", "2i", 0.3556, 0.3318, 0.3985], ["O", "2i", 0.4063, 0.6154, 0.7348], ["O", "2i", 0.4146, 0.2773, 0.762], ["O", "2i", 0.4529, 0.9441, 0.8496], ["S", "2i", 0.2759, 0.4182, 0.7483]], "relaxed_in": "r²SCAN+rVV10", "before_relaxation": {"source": "a measured one from the Crystallography Open Database", "space_group": "P-1", "cell": {"a": 6.537, "b": 7.255, "c": 14.616, "alpha": 92.83, "beta": 96.32, "gamma": 102.84}, "sites": [["Zn", "1a", 0, 0, 0], ["H", "2i", 0.097, 0.104, 0.184], ["H", "2i", 0.115, 0.528, 0.122], ["H", "2i", 0.1748, 0.7357, 0.2994], ["H", "2i", 0.212, 0.293, 0.9263], ["H", "2i", 0.2171, 0.8917, 0.639], ["H", "2i", 0.24, 0.339, 0.0199], ["H", "2i", 0.244, 0.745, 0.0092], ["H", "2i", 0.258, 0.036, 0.15], ["H", "2i", 0.303, 0.863, 0.937], ["H", "2i", 0.3308, 0.3896, 0.5625], ["H", "2i", 0.344, 0.598, 0.1448], ["H", "2i", 0.3853, 0.862, 0.4346], ["H", "2i", 0.396, 0.847, 0.7974], ["H", "2i", 0.4026, 0.3335, 0.3528], ["H", "2i", 0.415, 0.046, 0.812], ["C", "2i", 0.0611, 0.2625, 0.4806], ["C", "2i", 0.0994, 0.3388, 0.6446], ["C", "2i", 0.1161, 0.7367, 0.3545], ["C", "2i", 0.1545, 0.2607, 0.3927], ["C", "2i", 0.1548, 0.8158, 0.5183], ["C", "2i", 0.1872, 0.3387, 0.5628], ["C", "2i", 0.2415, 0.8125, 0.4353], ["O", "2i", 0.0521, 0.1955, 0.3183], ["O", "2i", 0.1201, 0.0266, 0.1405], ["O", "2i", 0.135, 0.4436, 0.8192], ["O", "2i", 0.2107, 0.8358, 0.9754], ["O", "2i", 0.226, 0.2416, 0.9786], ["O", "2i", 0.2399, 0.5528, 0.0992], ["O", "2i", 0.2842, 0.8981, 0.5946], ["O", "2i", 0.3581, 0.3368, 0.403], ["O", "2i", 0.3965, 0.6103, 0.7308], ["O", "2i", 0.4016, 0.2932, 0.7662], ["O", "2i", 0.4507, 0.9486, 0.8324], ["S", "2i", 0.267, 0.4271, 0.7481]]}}, "values": {"formation_energy_eV_per_atom": -0.84, "energy_above_hull_meV_per_atom": 94, "cohesive_energy_eV_per_atom": 4.44, "band_gap_eV": 3.06, "gap_is_direct": true, "least_direct_gap_eV": 3.06, "density_g_per_cm3": 1.81, "volume_Å3_per_atom": 9.03, "magnetic_order": "none", "covalent_groups_of_non_metals_per_formula_unit": {"H2O": 10, "C7H5O6S": 2}, "dimensions_of_bonding": 0, "is_polar": false, "nearest_neighbours_Å": {"H–O": 0.97, "H–C": 1.08, "C–O": 1.24, "C–C": 1.38, "O–S": 1.45, "Zn–O": 2.06}, "neighbours": {"Zn": "6 O (2 at 2.06, 2 at 2.10 and 2 at 2.11 Å) [ZnO₆ octahedron]", "H1, H2, H4, H6, H7, H9, H11 and H15": "1 O at 0.97 to 0.98 Å, facing 1 O at 1.75 to 1.93 Å (O–H···O 160 to 174°)", "H3, H10 and H12": "1 C at 1.08 Å", "H5, H8, H13 and H14": "1 O at 0.98 to 1.00 Å, facing 1 O at 1.64 to 1.73 Å (O–H···O 149 to 177°)", "C1": "3 C (1 at 1.39, 1 at 1.41 and 1 at 1.47 Å)", "C2": "2 C at 1.38 and 1.40 Å (120° apart) and 1 S at 1.76 Å", "C3, C6 and C7": "1 H at 1.08 Å and 2 C at 1.38 to 1.40 Å (C–C–C 120°)", "C4": "2 O at 1.24 and 1.31 Å (124° apart) and 1 C at 1.47 Å", "C5": "1 O at 1.33 Å and 2 C at 1.40 and 1.41 Å", "O1": "1 C at 1.24 Å", "O2, O4 and O5": "2 H at 0.97 to 0.99 Å (104 to 110° apart) and 1 Zn at 2.06 to 2.11 Å", "O3, O9 and O10": "1 S at 1.45 to 1.48 Å", "O6 and O11": "2 H at 0.97 to 0.98 Å (107° apart)", "O7 and O8": "1 H at 0.99 to 1.00 Å and 1 C at 1.31 to 1.33 Å", "S": "3 O (1 at 1.45, 1 at 1.47 and 1 at 1.48 Å) and 1 C at 1.76 Å"}, "lowest_mixture_of_other_formulas": [{"formula": "H2O", "space_group": "R-3", "share_of_atoms": 0.652, "formation_energy_eV_per_atom": -1.067, "structure_is_from": "the Materials Project"}, {"formula": "CO2", "space_group": "Pa-3", "share_of_atoms": 0.152, "formation_energy_eV_per_atom": -1.384, "structure_is_from": "the Materials Project"}, {"formula": "C", "share_of_atoms": 0.152}, {"formula": "ZnS", "space_group": "F-43m", "share_of_atoms": 0.029, "formation_energy_eV_per_atom": -0.973, "structure_is_from": "the Materials Project"}, {"formula": "S", "share_of_atoms": 0.015}], "energy_above_that_mixture_meV_per_atom": 94}, "measured": ["Measured at an unlisted temperature: a = 6.537 Å, b = 7.255 Å, c = 14.616 Å, α = 92.83°, β = 96.32° and γ = 102.84° (Acta Crystallographica E, 2003; COD 2202416). The relaxed volume is 6.9% smaller. In the measured cell, the relaxed fractional coordinates put the farthest atom 0.30 Å from its measured place."], "notes_on_the_results": {"notes": ["DFT reaches this structure both by itself and after a learned potential has taken the relaxation's first steps. No distortion of lower symmetry was looked for, except any that an order of spins or orbitals brings, so the crystal may be unstable against one.", "Its volume ends 7% smaller than in the measured structure from which it began. The calculation leaves out thermal and zero-point expansion.", "The strongest bonds, judged by their lengths, form separate ZnO₆H₁₂, C₇H₅O₆S and H₂O groups, and the shortest contact between those is H–O at 1.64 Å. That joins two of one kind of part, and not parts of different kinds. Between atoms other than H it is O–O at 2.60 Å.", "The formation energy is relative to hcp Zn, H₂ molecules, graphite, O₂ molecules and orthorhombic S₈.", "No moments survive from a start with parallel spins.", "The band gap is direct, at the zone-boundary point k = (0.5, −0.5, 0). The valence bands are as high at the zone-boundary point k = (0, 0.5, −0.5), to within 0.01 eV. Here k is in the reciprocal axes of the conventional cell."]}, "run_times": {"relaxation_and_ground_state": ["The learned potential PET-MAD, first guess at the structure, which DFT may not use (69 atoms): 47 s on 4 vCPUs (AMD EPYC).", "r²SCAN+rVV10 single point, 2 runs (69 atoms, 18 k-points, spin-polarised): 31 to 38 s each on 16 vCPUs (Intel Xeon).", "r²SCAN+rVV10 relaxation, 3 runs (69 atoms): from 33 s (12 k-points, 10 steps) to 83 s (18 k-points, 14 steps) on 16 vCPUs, summing to 2.8 min.", "r²SCAN+rVV10 single point with band energies, 2 runs (69 atoms, 18 k-points): 54 s (bands at 45 k-points) and 74 s (bands at 82 k-points) on 16 vCPUs (Intel Xeon).", "Together these used 1.7 vCPU-hours."]}}